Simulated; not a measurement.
{"formula": "Rb2ThS3", "space_group": "C2/m", "property": "effective masses", "method": {"name": "r²SCAN+rVV10 without spin–orbit coupling or phonons, as the bare bands' conductivity masses, averaged over each edge's carriers at 300 K", "program": "The DFT code and BoltzTraP2 26.3.1", "known_error": "We have no test on the bands of thorium, whose masses depend strongly on the functional."}, "notes": ["A carrier's mass is the harmonic mean over directions.", "The distance to the next band is the least at one k-point, among the states within 0.1 eV of the edge.", "In reality an actinide's 5f bands are much changed by spin–orbit coupling and by correlation, which are left out, so the figures for any edge that is made of them are only a rough guide.", "Coordinates of k are in the reciprocal axes of the conventional cell.", "The remaining notes are on the crystal's structure and ground state.", "The gap in r²SCAN+rVV10 is typically 20 to 30% too narrow, by our tests."], "values": {"electron_mass_mₑ": 0.99, "electron_masses_by_direction_mₑ": {"at 17° from the normal to the bc plane": 0.86, "along b": 0.94, "at 17° from c": 1.2}, "electron_density_of_states_mass_mₑ": 1.4, "effective_density_of_conduction_states_at_300_K_per_cm3": 4e+19, "conduction_bottom_at": "zone-boundary point k = (0, 1, 0)", "distance_to_the_next_conduction_band_eV": 0.2, "hole_mass_mₑ": 2.4, "hole_masses_by_direction_mₑ": {"at 14° from a": 1.4, "along b": 2.4, "at 14° from the normal to the ab plane": 7.7}, "hole_density_of_states_mass_mₑ": 2.5, "effective_density_of_valence_states_at_300_K_per_cm3": 1e+20, "valence_top_at": "Γ", "distance_to_the_next_valence_band_eV": 0.13}, "structure": {"cell": {"a": 7.518, "b": 12.974, "c": 8.018, "beta": 108.35}, "sites": [["Rb", "2a", 0, 0, 0], ["Rb", "2d", 0, 0.5, 0.5], ["Rb", "4g", 0, 0.3479, 0], ["Th", "4h", 0, 0.1679, 0.5], ["S", "4i", 0.1908, 0, 0.7004], ["S", "8j", 0.2404, 0.1896, 0.2942]], "relaxed_in": "r²SCAN+rVV10", "starting_structure": "a calculated one from the Alexandria database"}, "ground_state": {"method": "r²SCAN+rVV10", "program": "dft", "energy_above_hull_meV_per_atom": 0, "magnetic_order": "none"}, "run_times": {"this_property": ["r²SCAN+rVV10 single point with band energies, 5 runs (12 atoms, 3×3×3 k-mesh): from 14 s (bands at 55 k-points) to 31 s (bands at 320 k-points) on 16 vCPUs (Intel Xeon), summing to 1.7 min.", "BoltzTraP2, band interpolation and Boltzmann transport (12 atoms, 9 bands, 573 irreducible k-points): 8 s on 4 vCPUs (AMD EPYC).", "Together these used 27 vCPU-minutes."]}}